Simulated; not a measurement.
{"formula": "Mg2Al2Se5", "space_group": "P-3m1", "property": "point defect", "of": {"defect": "Al vacancy"}, "method": {"name": "HSE06 supercell at one k-point, with the atoms held where r²SCAN+rVV10 left them after a search in PBEsol, and corrected for its size", "program": "VASP 6.6.1, with our DFT code for the band gap and the permittivities, and pydefect 0.10.1 for the correction"}, "notes": ["Charges from +1 to −3 were calculated, in a supercell of 63 atoms whose images lie 10.2 Å apart. There, at one mean-value k-point, away from Γ, VASP relaxed 22 defect structures with PBEsol, and then, with r²SCAN+rVV10, the best at each charge that the defect held. A relaxation stops, often at its first step in the second functional, once it is predicted to gain under 4 meV more in the first or 8 meV in the second, and that gain is counted. One that runs out of steps may have up to 50 meV left. The size correction (after Kumagai and Oba) uses a static permittivity of 7.3 to 10.5 by axis.", "At a charge of −1 or above, the vacancy's holes can bond the anions around it in many ways. So further starting structures brought those anions together, or moved one towards the empty site. The most promising new structures, if any, were also relaxed in r²SCAN+rVV10, and count where it finds them clearly lower. A still lower one isn't ruled out.", "Only the nearest neighbours are listed, so longer bonds may be left out.", "The remaining notes are on the crystal's structure and ground state.", "The gap in r²SCAN+rVV10 is typically 20 to 30% too narrow, by our tests."], "structure": {"cell": {"a": 3.873, "c": 16.034}, "sites": [["Mg", "2d", "1/3", "2/3", 0.099], ["Al", "2d", "1/3", "2/3", 0.67], ["Se", "1a", 0, 0, 0], ["Se", "2d", "1/3", "2/3", 0.3956], ["Se", "2d", "1/3", "2/3", 0.8126]], "relaxed_in": "r²SCAN+rVV10", "starting_structure": "a calculated one from the Materials Project"}, "values": {"host_band_gap_eV": 2.13, "stable_charges": [1, -1, -3], "further_charges_may_be_stable": true, "transition_levels": [{"charges": "+1/-1", "above_valence_band_eV": 0.63, "below_conduction_band_eV": 1.51}, {"charges": "-1/-3", "above_valence_band_eV": 1.08, "below_conduction_band_eV": 1.06}]}, "ground_state": {"method": "r²SCAN+rVV10", "program": "our DFT code", "energy_above_hull_meV_per_atom": 17, "magnetic_order": "none"}, "notes_on_the_results": {"notes": ["VASP then ran HSE06 on five of the defect's structures and on the perfect cell, with the atoms held. Those are the states that were stable in r²SCAN or might become so, and the hybrid hasn't tested any other charge. The valence-band top is the perfect cell's highest level, moved by r²SCAN's step from its k-point to the true top, and the gap of 2.1 eV is HSE06's by our DFT code.", "As the Fermi level rises through the gap, the defect's charge goes from +1 to −1, then −3. (+1/−1) lies 0.63 eV above the valence-band top and 1.51 eV below the conduction-band bottom. It takes more than one electron at once, but there the charge 0 lies 0.09 eV higher, so near that a negative U isn't shown. (−1/−3) lies 1.08 eV above the valence-band top and 1.06 eV below the conduction-band bottom. It takes more than one electron at once, but there the charge −2 lies 0.08 eV higher, so near that a negative U isn't shown.", "Counting from the valence-band top, the study from r²SCAN+rVV10's energies, in the same gap, has (+1/−1) at 0.64 eV; (−1/−2) at 0.91 eV; (−2/−3) at 1.07 eV.", "At a charge of −3, its 4 nearest Se (at first 2.29 to 2.47 Å away) move by up to 0.1 Å outwards and 0.2 Å inwards. At a charge of −1, one Se atom nearby moves 1.1 Å towards the site, and then has 1 Se at 2.44 Å and 2 Al at 2.52 Å. At a charge of +1, one Se atom nearby moves 2.1 Å, and then has 4 Se at 2.68 to 2.79 Å and 2 Al at 2.89 to 2.91 Å."], "on_the_method": {"known_error": "This sort of defect wasn't checked systematically, but donors' levels deeper than 0.1 eV were 0.3 eV from measured ones on average, and anion vacancies' 0.5 eV."}}, "run_times": {"this_property": ["Our DFT code, r²SCAN single point, 2 runs (9 atoms): 9 s (72 k-points) and 9 s (225 k-points) on 4 vCPUs (AMD EPYC).", "Our DFT code, r²SCAN single point with band energies, 2 runs (9 atoms, 72 k-points): 9 s (bands at 3 k-points) and 12 s (bands at 55 k-points) on 4 vCPUs (AMD EPYC).", "Our DFT code, HSE06 single point with band energies (9 atoms, 72 k-points, bands at 1 k-point): 37 s on 16 vCPUs (AMD EPYC).", "Our DFT code, r²SCAN single point with band energies (9 atoms, 144 k-points, bands at 4 k-points): 7 s on 4 vCPUs (AMD EPYC).", "Our DFT code, r²SCAN DFPT Γ-point phonons, permittivity and Born charges with their ground state (9 atoms, 98 k-points, 300-point k-mesh for the density and further k-points of its own for the field's response): 44 s on 16 vCPUs (AMD EPYC).", "pydefect, finite-size charge corrections, 31 runs: 2 to 4 s each on 4 vCPUs (AMD EPYC), summing to 82 s.", "Its runs, timed or not, include those on the perfect crystal, and the semilocal search for the defect's structures."]}}